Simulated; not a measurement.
{"formula": "YHfF7", "space_group": "P2_1", "property": "infrared spectrum", "method": {"name": "r²SCAN, from the harmonic vibrations at Γ and the Born charges", "program": "dft", "known_error": "In our tests of r²SCAN on 200 measured infrared and Raman lines of 41 crystals, half of the frequencies were within 1.6% and nine in ten within 7%, soft ones worst, but no intensity was compared with a measurement."}, "notes": ["By symmetry, the optical modes are 26A + 25B, seen in both Raman and infrared spectra.", "Only a few kinds of bond are examined in naming a mode's motion, so it may also stretch others.", "The lines are at their harmonic, transverse frequencies. Stability away from Γ wasn't calculated. Intensities are areas, averaged over directions and for a mole of the formula as it's written. A relative one has the largest as 100. Brackets give the direction of the field that is absorbed. Only the main shares of the kinetic energy are given.", "The values leave out spin–orbit coupling.", "The remaining notes are on the crystal's structure and ground state.", "The gap of a halide in r²SCAN is typically 25 to 35% too narrow, by our tests."], "caution": "Some of these results are doubtful; see the notes after them.", "structure": {"cell": {"a": 6.021, "b": 5.748, "c": 8.196, "beta": 103.04}, "sites": [["Y", "2a", 0.153, 0, 0.1872], ["Hf", "2a", 0.3154, 0.9922, 0.7256], ["F", "2a", 0.04, 0.2955, 0.0186], ["F", "2a", 0.0686, 0.2299, 0.7086], ["F", "2a", 0.0999, 0.7222, 0.7089], ["F", "2a", 0.2662, -0.0019, 0.4767], ["F", "2a", 0.3629, 0.9898, 0.9748], ["F", "2a", 0.4395, 0.2535, 0.2655], ["F", "2a", 0.4337, 0.729, 0.2546]], "relaxed_in": "r²SCAN", "starting_structure": "a calculated one from the Materials Project"}, "values": {"infrared_active_lines": 51, "strongest_line_cm-1": 477, "its_intensity_km_per_mol": 618, "total_intensity_km_per_mol": 3187, "highest_polar_longitudinal_frequency_cm-1": 648, "lines": [{"frequency_cm-1": 32, "symmetry": "A (∥ b)", "relative_intensity": 0, "raman_active": true, "kinetic_energy": "F 97%"}, {"frequency_cm-1": 34, "symmetry": "B (⊥ b)", "relative_intensity": 0, "raman_active": true, "kinetic_energy": "F 94%"}, {"frequency_cm-1": 56, "symmetry": "A (∥ b)", "relative_intensity": 0, "raman_active": true, "kinetic_energy": "Hf 50%, F 33%, Y 17%"}, {"frequency_cm-1": 58, "symmetry": "A (∥ b)", "relative_intensity": 0, "raman_active": true, "kinetic_energy": "F 91%"}, {"frequency_cm-1": 71, "symmetry": "B (⊥ b)", "relative_intensity": 0, "raman_active": true, "kinetic_energy": "F 50%, Hf 43%"}, {"frequency_cm-1": 89, "symmetry": "B (⊥ b)", "relative_intensity": 0, "raman_active": true, "kinetic_energy": "F 97%"}, {"frequency_cm-1": 106, "symmetry": "A (∥ b)", "relative_intensity": 0, "raman_active": true, "kinetic_energy": "Hf 65%, F 27%"}, {"frequency_cm-1": 122, "symmetry": "A (∥ b)", "relative_intensity": 0, "raman_active": true, "kinetic_energy": "F 88%"}, {"frequency_cm-1": 134, "symmetry": "B (⊥ b)", "relative_intensity": 3, "raman_active": true, "kinetic_energy": "F 86%"}, {"frequency_cm-1": 135, "symmetry": "A (∥ b)", "relative_intensity": 0, "raman_active": true, "kinetic_energy": "F 88%"}, {"frequency_cm-1": 144, "symmetry": "B (⊥ b)", "relative_intensity": 0, "raman_active": true, "kinetic_energy": "F 70%, Hf 22%"}, {"frequency_cm-1": 145, "symmetry": "A (∥ b)", "relative_intensity": 4, "raman_active": true, "kinetic_energy": "F 93%"}, {"frequency_cm-1": 152, "symmetry": "B (⊥ b)", "relative_intensity": 5, "raman_active": true, "kinetic_energy": "F 76%"}, {"frequency_cm-1": 159, "symmetry": "A (∥ b)", "relative_intensity": 2, "raman_active": true, "kinetic_energy": "F 83%"}, {"frequency_cm-1": 160, "symmetry": "B (⊥ b)", "relative_intensity": 4, "raman_active": true, "kinetic_energy": "F 90%"}, {"frequency_cm-1": 171, "symmetry": "B (⊥ b)", "relative_intensity": 10, "raman_active": true, "kinetic_energy": "F 79%"}, {"frequency_cm-1": 175, "symmetry": "A (∥ b)", "relative_intensity": 0, "raman_active": true, "kinetic_energy": "F 84%"}, {"frequency_cm-1": 177, "symmetry": "A (∥ b)", "relative_intensity": 8, "raman_active": true, "kinetic_energy": "F 55%, Y 39%"}, {"frequency_cm-1": 183, "symmetry": "A (∥ b)", "relative_intensity": 24, "raman_active": true, "kinetic_energy": "F 65%, Y 32%"}, {"frequency_cm-1": 183, "symmetry": "B (⊥ b)", "relative_intensity": 30, "raman_active": true, "kinetic_energy": "F 45%, Y 41%"}, {"frequency_cm-1": 188, "symmetry": "A (∥ b)", "relative_intensity": 6, "raman_active": true, "kinetic_energy": "F 91%"}, {"frequency_cm-1": 189, "symmetry": "B (⊥ b)", "relative_intensity": 18, "raman_active": true, "kinetic_energy": "F 83%, Y 16%"}, {"frequency_cm-1": 202, "symmetry": "A (∥ b)", "relative_intensity": 5, "raman_active": true, "kinetic_energy": "F 79%, Y 18%"}, {"frequency_cm-1": 209, "symmetry": "B (⊥ b)", "relative_intensity": 24, "raman_active": true, "kinetic_energy": "F 74%, Y 25%"}, {"frequency_cm-1": 216, "symmetry": "B (⊥ b)", "relative_intensity": 4, "raman_active": true, "kinetic_energy": "F 90%"}, {"frequency_cm-1": 218, "symmetry": "A (∥ b)", "relative_intensity": 1, "raman_active": true, "kinetic_energy": "F 46%, Y 31%, Hf 23%"}, {"frequency_cm-1": 219, "symmetry": "B (⊥ b)", "relative_intensity": 14, "raman_active": true, "kinetic_energy": "F 76%, Hf 16%"}, {"frequency_cm-1": 241, "symmetry": "A (∥ b)", "relative_intensity": 0, "raman_active": true, "kinetic_energy": "F 93%"}, {"frequency_cm-1": 243, "symmetry": "B (⊥ b)", "relative_intensity": 7, "raman_active": true, "kinetic_energy": "F 48%, Y 35%, Hf 17%"}, {"frequency_cm-1": 260, "symmetry": "B (⊥ b)", "relative_intensity": 1, "raman_active": true, "kinetic_energy": "F 83%"}, {"frequency_cm-1": 266, "symmetry": "A (∥ b)", "relative_intensity": 0, "raman_active": true, "kinetic_energy": "F 65%, Y 26%"}, {"frequency_cm-1": 266, "symmetry": "B (⊥ b)", "relative_intensity": 0, "raman_active": true, "kinetic_energy": "F 59%, Y 36%"}, {"frequency_cm-1": 282, "symmetry": "A (∥ b)", "relative_intensity": 0, "raman_active": true, "kinetic_energy": "F 79%, Y 17%"}, {"frequency_cm-1": 285, "symmetry": "B (⊥ b)", "relative_intensity": 0, "raman_active": true, "kinetic_energy": "F 75%, Y 20%"}, {"frequency_cm-1": 293, "symmetry": "A (∥ b)", "relative_intensity": 0, "raman_active": true, "kinetic_energy": "F 98%"}, {"frequency_cm-1": 308, "symmetry": "A (∥ b)", "relative_intensity": 1, "raman_active": true, "kinetic_energy": "F 58%, Y 37%"}, {"frequency_cm-1": 319, "symmetry": "B (⊥ b)", "relative_intensity": 0, "raman_active": true, "kinetic_energy": "F 100%"}, {"frequency_cm-1": 421, "symmetry": "A (∥ b)", "relative_intensity": 10, "raman_active": true, "kinetic_energy": "F 92%"}, {"frequency_cm-1": 455, "symmetry": "B (⊥ b)", "relative_intensity": 2, "raman_active": true, "kinetic_energy": "F 92%", "motion": "stretches Hf–F"}, {"frequency_cm-1": 465, "symmetry": "A (∥ b)", "relative_intensity": 70, "raman_active": true, "kinetic_energy": "F 90%", "motion": "stretches Hf–F"}, {"frequency_cm-1": 467, "symmetry": "B (⊥ b)", "relative_intensity": 18, "raman_active": true, "kinetic_energy": "F 90%", "motion": "stretches Hf–F"}, {"frequency_cm-1": 477, "symmetry": "A (∥ b)", "relative_intensity": 32, "raman_active": true, "kinetic_energy": "F 88%", "motion": "stretches Hf–F"}, {"frequency_cm-1": 477, "symmetry": "B (⊥ b)", "relative_intensity": 100, "raman_active": true, "kinetic_energy": "F 90%", "motion": "stretches Hf–F"}, {"frequency_cm-1": 487, "symmetry": "B (⊥ b)", "relative_intensity": 94, "raman_active": true, "kinetic_energy": "F 89%", "motion": "stretches Hf–F"}, {"frequency_cm-1": 487, "symmetry": "A (∥ b)", "relative_intensity": 2, "raman_active": true, "kinetic_energy": "F 99%", "motion": "stretches Hf–F"}, {"frequency_cm-1": 492, "symmetry": "A (∥ b)", "relative_intensity": 3, "raman_active": true, "kinetic_energy": "F 86%", "motion": "stretches Hf–F"}, {"frequency_cm-1": 499, "symmetry": "B (⊥ b)", "relative_intensity": 3, "raman_active": true, "kinetic_energy": "F 100%", "motion": "stretches Hf–F"}, {"frequency_cm-1": 503, "symmetry": "A (∥ b)", "relative_intensity": 4, "raman_active": true, "kinetic_energy": "F 99%", "motion": "stretches Hf–F"}, {"frequency_cm-1": 595, "symmetry": "B (⊥ b)", "relative_intensity": 0, "raman_active": true, "kinetic_energy": "F 99%", "motion": "stretches Hf–F"}, {"frequency_cm-1": 628, "symmetry": "B (⊥ b)", "relative_intensity": 0, "raman_active": true, "kinetic_energy": "F 100%", "motion": "stretches Hf–F"}, {"frequency_cm-1": 647, "symmetry": "A (∥ b)", "relative_intensity": 0, "raman_active": true, "kinetic_energy": "F 99%", "motion": "stretches Hf–F"}]}, "ground_state": {"method": "r²SCAN", "program": "dft", "energy_above_hull_meV_per_atom": 14, "magnetic_order": "none"}, "notes_on_the_results": {"notes": ["The second strongest line, at 487 cm⁻¹, is 94% as strong as the strongest, so a small error could make them change places.", "The Born charges, as means over directions and each element's atoms, are 3.96 for Y, 4.67 for Hf and −1.23 for F. A line's dipole needn't follow from the mean Born charges, since their principal values run from −2.55 to −0.61 for F."]}, "run_times": {"this_property": ["r²SCAN DFPT Γ-point phonons, permittivity and Born charges with their ground state (18 atoms, 36 k-points, further k-points of its own for the field's response): 5 s on one H100 GPU."]}}